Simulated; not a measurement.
{"formula": "AgCu2SiS4", "space_group": "I-42m", "property": "electric field gradients and quadrupole couplings", "method": {"name": "r²SCAN", "program": "dft", "known_error": "In our tests on 74 crystals, none a known magnet or with a U, 83 quadrupole couplings lay typically 10% from the measured ones, but small ones can be far off, and in four salts with nearly degenerate d orbitals Fe's Mössbauer splittings were mostly 1.6 to 3 times too large."}, "notes": ["The gradients are for atoms at rest. Vzz is the tensor's principal value of largest size. A coupling is the size of eQVzz/h, for the isotope's tabulated quadrupole moment Q (Stone, IAEA, INDC(NDS)-0833, 2021).", "The gradients are those of the magnetic state, whose order, uneven filling of the orbitals or slight distortion can give a site a gradient or an asymmetry that the structure's symmetry forbids. Where it makes a site's atoms differ, the largest is given. An NQR line leaves out the hyperfine field of that order, which would split it."], "caution": "Some of these results are doubtful; see the notes after them.", "structure": {"cell": {"a": 5.475, "c": 9.971}, "sites": [["Ag", "2a", 0, 0, 0], ["Cu", "4d", 0, 0.5, 0.25], ["Si", "2b", 0, 0, 0.5], ["S", "8i", 0.2209, 0.2209, 0.3709]], "relaxed_in": "r²SCAN", "starting_structure": "a calculated one from the Alexandria database"}, "values": {"sites": {"Ag": {"Vzz_1e21_V_per_m2": 5.27, "asymmetry": 0.0}, "Cu": {"Vzz_1e21_V_per_m2": -0.37, "asymmetry": 0.0, "Vzz_axis": "along c", "isotope": "63Cu", "quadrupole_coupling_size_MHz": 1.97, "highest_NQR_line_MHz": 0.987}, "Si": {"Vzz_1e21_V_per_m2": -0.42, "asymmetry": 0.0}, "S": {"Vzz_1e21_V_per_m2": 8.54, "asymmetry": 0.04, "isotope": "33S", "quadrupole_coupling_size_MHz": 14.3, "highest_NQR_line_MHz": 7.16}}}, "ground_state": {"method": "r²SCAN", "program": "dft", "energy_above_hull_meV_per_atom": 7, "magnetic_order": "ferromagnetic", "kind_of_order_is_decided_in_this_method": false}, "notes_on_the_results": {"notes": ["By Löwdin's projections, Cu's d orbitals hold 9.70 electrons, and dxy + dx²−y² − (dxz + dyz)/2 − dz² is −0.04, with z along the axis of Vzz. These counts move charge from anions to cations, so they compare only between sites with like neighbours, and to about 0.03 electron. A positive imbalance makes Vzz more positive, but uneven p orbitals, which aren't counted, often outweigh it.", "At Ag, Si and S, a coarser mesh of k-points may change the gradient by up to a quarter, or by 0.04 × 10²¹ V/m² where it is small.", "The remaining notes are on the crystal's structure and ground state.", "The magnetic order is undecided, since the lowest states are too close to rank with confidence. DFT often gives a metal weak moments that the real one lacks, so this one's may not be real."]}, "run_times": {"this_property": ["r²SCAN single point with electric field gradients, 2 runs (8 atoms, spin-polarised): 53 s (1,600 k-points) and 79 s (15×15×15 k-mesh) on 16 vCPUs (AMD EPYC).", "r²SCAN single point (8 atoms, 600 k-points, spin-polarised): 77 s on 4 vCPUs (AMD EPYC).", "Together these used 40 vCPU-minutes."]}}